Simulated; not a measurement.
{"formula": "SrGa2O4", "space_group": "P2_1/c", "property": "band gap", "method": {"name": "HSE06, without phonons or spin–orbit coupling, but for the values that name the coupling", "program": "dft"}, "structure": {"cell": {"a": 8.387, "b": 8.99, "c": 10.687, "beta": 93.98}, "sites": [["Sr", "4e", 0.0041, 0.2119, 0.3692], ["Sr", "4e", 0.4639, 0.7374, 0.151], ["Ga", "4e", 0.1777, 0.0559, 0.1402], ["Ga", "4e", 0.2201, 0.5645, 0.3697], ["Ga", "4e", 0.2945, 0.1078, 0.6206], ["Ga", "4e", 0.3043, 0.5948, 0.8901], ["O", "4e", 0.0212, 0.0114, 0.8203], ["O", "4e", 0.1524, 0.2439, 0.076], ["O", "4e", 0.2173, 0.5647, 0.0419], ["O", "4e", 0.2261, 0.7495, 0.2926], ["O", "4e", 0.2594, 0.5859, 0.5395], ["O", "4e", 0.2829, 0.0792, 0.2983], ["O", "4e", 0.3516, 0.0585, 0.7859], ["O", "4e", 0.4903, 0.161, 0.5669]], "relaxed_in": "r²SCAN", "starting_structure": "a calculated one from the Materials Project"}, "values": {"band_gap_eV": 4.93, "gap_type": "direct", "valence_top_at": "Γ", "conduction_bottom_at": "Γ", "least_direct_gap_eV": 4.93, "band_gap_with_spin_orbit_eV": 4.93}, "measured": ["Measured on SrGa2O4 (phase not stated): optical gap 4.7 eV (optical absorption)."], "ground_state": {"method": "r²SCAN", "program": "dft", "energy_above_hull_meV_per_atom": 0, "band_gap_eV": 3.85, "magnetic_order": "none"}, "notes_on_the_results": {"notes": ["Spin–orbit coupling doesn't change the gap in r²SCAN on this structure, and so is taken not to change HSE06's."], "on_the_method": {"known_error": "In our tests on crystals other than halides to which it gave 4 to 6 eV, HSE06 missed 14 measured band gaps by 0.4 eV on average, nearly always too narrow, and 28 edges of absorption by as much, either way."}}, "run_times": {"this_property": ["HSE06 single point (56 atoms, 8 k-points): 32 s on 32 vCPUs (AMD EPYC).", "r²SCAN+SOC single point with band energies (56 atoms, 12 k-points, with a search for the band edges over many further k-points): 67 s on 16 vCPUs (AMD EPYC).", "Together these used 35 vCPU-minutes.", "Of these, the runs added for a study of the band edges with spin–orbit coupling (methods run: r²SCAN+SOC) used 18 vCPU-minutes.", "A calculation may also rest on runs that weren't added for it."]}}